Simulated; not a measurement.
{"formula": "LiMnScCl6", "space_group": "P-31c", "property": "magnetocrystalline anisotropy and orbital moments", "method": {"name": "r²SCAN with spin–orbit coupling, in the projected form, by second variation, without the spins' canting", "program": "dft", "known_error": "On insulators with first-row d³ or high-spin d⁵ ions in our tests, it missed the measured anisotropy by up to 0.35 meV per magnetic atom. On eight of those in the DFT code, second variation missed by up to 0.13 meV, which was half of that crystal's measured value, and gave the wrong sign for one with a tiny anisotropy. r²SCAN has no unique form for spins that can tilt. On 60 random magnets with small cells, in the DFT code but with older PAW data and coarser k-meshes, the spin–orbit part in its multicollinear form, which we trust less, differed from the projected form's by a median of 21%, and had the other sign for 6."}, "notes": ["These values belong to the calculated collinear order, which may well not be the real one, and another order would have others.", "In the calculated order, spins are opposed in all of the Mn–Mn pairs at 5.73 Å and in none at 6.29 Å. The real crystal's pattern can be another.", "Spin–orbit coupling is added to the collinear state by second variation. In r²SCAN the spin moments within atomic spheres are Mn ±4.49 μB. This calculation leaves out the U, so its moments and gap differ from the ground state's. Without spin–orbit coupling, and on a rough k-mesh, the gap is about 3.4 eV.", "The anisotropy is for 0 K, and includes the dipolar energy. We haven't tested the orbital moments against measurements.", "The remaining notes are on the crystal's structure and ground state.", "In our tests on five chlorides and bromides, the gap in r²SCAN with a U was up to 1.5 eV too narrow.", "r²SCAN+U can choose the wrong magnetic order, or give one to a crystal that really has none."], "caution": "Some of these results are doubtful; see the notes after them.", "structure": {"cell": {"a": 6.285, "c": 11.455}, "sites": [["Li", "2c", "1/3", "2/3", 0.25], ["Mn", "2b", 0, 0, 0], ["Sc", "2d", "2/3", "1/3", 0.25], ["Cl", "12i", 0.0062, 0.3407, 0.6263]], "relaxed_in": "r²SCAN+U (U = 1.7 eV on Mn)", "starting_structure": "a calculated one from the Alexandria database"}, "values": {"anisotropy_constant_MJ_per_m3": -0.046, "anisotropy_energy_meV_per_magnetic_atom": -0.056, "easy_plane_at_right_angles_to": "c", "direction_is_clear_of_the_known_error": false, "orbital_moments_μB": {"spins along c": {"Mn": 0.004}, "spins along [1 −1 0]": {"Mn": 0.004}}}, "ground_state": {"method": "r²SCAN+U", "program": "dft", "energy_above_hull_meV_per_atom": 30, "magnetic_order": "antiferromagnetic"}, "notes_on_the_results": {"notes": ["The spins come out lying in the plane at right angles to c. Along c they cost 0.056 meV per magnetic atom more, so K = −0.046 MJ/m³. In our tests on insulators semilocal functionals have missed by as much as this K, so which direction is easiest is in some doubt.", "In meV per magnetic atom, the energy along [1 −1 0] less that along c is made of −0.010 from spin–orbit coupling in second variation and −0.047 from the dipolar fields between the atoms (without a sample's shape). Half the change in each element's spin–orbit energy is Li +0.000, Mn −0.005, Sc −0.001, Cl −0.004. That splits what two elements cause together equally between them, and would add up to the first part if second order were exact.", "Orbital moments are means over a site's atoms, projected on orthogonalised (Löwdin) atomic orbitals, in second variation, and positive where parallel to the atom's spin.", "The dipolar part is summed over the spin density of the run without spin–orbit coupling. It leaves out each atom's field on itself, taking an atom to be all the points that lie nearest to it. With touching spheres as the atoms, it would be −0.046 meV per magnetic atom, in place of −0.047.", "In its projected form, r²SCAN sees the spin density only along the direction that is being tested, so a tilt of the spins away from that direction has no exchange field. Symmetry lets the spins cant when they lie along some of these directions. The projected form leaves out the energy of that canting, which can exceed the whole anisotropy, and reverse its sign. Second variation in the multicollinear form, which includes canting but can also give an ion a false anisotropy, above all one of spin ½, would make the whole energy along [1 −1 0] less that along c −0.057 meV per magnetic atom, in place of −0.056.", "The finest k-mesh has 256 points, with a smearing of 0.05 eV. The directions are compared by their free energies at that smearing. The PAW data and the cutoff, of 528 eV, are the defaults of the DFT code."]}, "run_times": {"this_property": ["r²SCAN single point (18 atoms, 32 k-points, spin-polarised): 28 s on 4 vCPUs (Intel Xeon).", "NumPy and SciPy, dipolar sum over the spin density: 33 s on 4 vCPUs (Intel Xeon).", "r²SCAN single point with force-theorem magnetic anisotropy, continued from the converged state, 3 runs (18 atoms, 32 k-points, spin-polarised): from 53 s to 4.5 min (256-point k-mesh for the non-self-consistent bands) on 4 vCPUs (Intel Xeon), summing to 8.6 min.", "Together these used 38 vCPU-minutes."]}}